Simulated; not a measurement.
{"formula": "Li3Ni3IO8", "space_group": "R-3m", "property": "effective masses", "method": {"name": "r²SCAN+U without spin–orbit coupling or phonons, as the bare bands' conductivity masses, averaged over each edge's carriers at 300 K", "program": "The DFT code and BoltzTraP2 26.3.1"}, "notes": ["A carrier's mass is the harmonic mean over directions.", "The distance to the next band is the least at one k-point, among the states within 0.1 eV of the edge.", "The moments are held in their order, which a real crystal may have lost at 300 K. Another order, even of nearly the same energy, can halve or double a heavy mass.", "Values are capped at 50 mₑ. A heavier mass is only rough, and the interpolation's noise can make it far too light.", "These masses can depend strongly on the U, and with the same U two codes differed by a quarter in one of our tests. Real carriers in such a crystal may hop as small polarons, which are left out.", "The remaining notes are on the crystal's structure and ground state.", "In our tests on oxides of divalent Mn or Ni, the gap in r²SCAN with a U was mostly too narrow, by up to 1.8 eV.", "r²SCAN+U can choose the wrong magnetic order, or give one to a crystal that really has none."], "caution": "Some of these results are doubtful; see the notes after them.", "values": {"electron_mass_mₑ": 0.71, "electron_masses_by_direction_mₑ": {"in the ab plane": 0.74, "along c": 0.66}, "electron_density_of_states_mass_mₑ": 0.69, "effective_density_of_conduction_states_at_300_K_per_cm3": 1.4e+19, "distance_to_the_next_conduction_band_of_its_spin_eV": 0.82, "hole_mass_mₑ": 7.6, "hole_masses_by_direction_mₑ": {"in the ab plane": 5.0, "along c": "over 50"}, "hole_density_of_states_mass_mₑ": 14, "effective_density_of_valence_states_at_300_K_per_cm3": 1.4e+21, "distance_to_the_next_valence_band_of_its_spin_eV": 0.0}, "structure": {"cell": {"a": 6.016, "c": 14.534}, "sites": [["Li", "9d", 0.5, 0, 0.5], ["Ni", "9e", 0.5, 0, 0], ["I", "3a", 0, 0, 0], ["O", "6c", 0, 0, 0.2612], ["O", "18h", 0.1481, 0.8519, 0.0746]], "relaxed_in": "r²SCAN+U (U = 2.4 eV on Ni)", "starting_structure": "a calculated one from the Alexandria database"}, "ground_state": {"method": "r²SCAN+U", "program": "dft", "energy_above_hull_meV_per_atom": 55, "magnetic_order": "antiferromagnetic", "kind_of_order_is_decided_in_this_method": false}, "notes_on_the_results": {"notes": ["Holes: 5.05 mₑ in the ab plane and 2300 along c, with a harmonic mean of 7.57. Their density-of-states mass, with all bands and valleys, is 14.4 mₑ. Two bands of one spin meet at the edge, to within 5 meV.", "The gap of these bands, 1.62 eV, is well under HSE06's, 2.72, but HSE06 can overstate the gaps of such compounds, so either may be the nearer.", "The magnetic cell is twice as large as the crystal's primitive cell. That folds the bands, so the next band can be the same one, brought from another wavevector.", "The remaining notes are on the crystal's structure and ground state.", "The magnetic order is undecided, since the lowest states are too close to rank with confidence.", "The gap depends on the order: in r²SCAN+U and on the same k-points, another state, with a net moment of 6.0 μB per formula unit, has a gap that is 0.12 eV narrower."], "on_the_method": {"known_error": "We have no test on magnets or on bands as narrow as its holes', whose masses depend strongly on the functional and the U, and whose real carriers often hop as small polarons."}}, "run_times": {"this_property": ["r²SCAN+U single point with band energies, 5 runs (30 atoms, 200 k-points, spin-polarised): from 16 s (bands at 72 k-points) to 3.1 min (bands at 320 k-points) on 16 vCPUs, summing to 6.7 min.", "BoltzTraP2, band interpolation and Boltzmann transport (30 atoms, 8 bands, 240 irreducible k-points): 4 s on 4 vCPUs (AMD EPYC).", "Together these used 1.8 vCPU-hours."]}}